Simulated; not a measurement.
{"formula": "Y5Nb2O12", "space_group": "C2/m", "property": "vacancy", "of": {"defect": "O vacancy", "charge": 0}, "method": {"name": "r²SCAN supercell, relaxed in a fixed cell", "program": "dft", "known_error": "In 25 pure metals the vacancy's energy was 0.3 eV from the measured one on average and up to 1.1 eV off, and O's in twelve oxides 0.8 eV and up to 1.9; no alloy or metallic compound was checked, and of magnetic compounds only two oxides, whose O vacancies were 0.3 and 0.9 eV too high."}, "notes": ["Only the neutral defect was calculated, though in a crystal with a gap a charged one may cost less.", "An element's sites are numbered in the order in which the structure lists them.", "The remaining notes are on the crystal's structure and ground state.", "r²SCAN can choose the wrong magnetic order, or give one to a crystal that really has none."], "caution": "The crystal's structure or ground state is in some doubt; see the notes after the results.", "values": {"formation_energy_with_its_atom_put_in_its_element_eV": null, "element_as": null, "change_of_net_moment_muB": null}, "structure": {"cell": {"a": 12.322, "b": 5.88, "c": 7.391, "beta": 107.58}, "sites": [["Y", "2a", 0, 0, 0], ["Y", "4i", 0.3021, 0, 0.1372], ["Y", "4i", 0.3095, 0, 0.6753], ["Nb", "4h", 0, 0.2369, 0.5], ["O", "4i", 0.0007, 0, 0.3043], ["O", "4i", 0.4993, 0, 0.6903], ["O", "8j", 0.1541, 0.2509, 0.074], ["O", "8j", 0.1652, 0.2652, 0.5846]], "relaxed_in": "r²SCAN", "starting_structure": "a calculated one from the Alexandria database"}, "ground_state": {"method": "r²SCAN", "program": "dft", "energy_above_hull_meV_per_atom": 17, "magnetic_order": "antiferromagnetic"}, "notes_on_the_results": {"notes": ["Its energy isn't settled. The crystal itself has a lower form, into which the defect lets it relax. With the atom put back, the supercell of 114 atoms relaxes to 5 meV per atom under the crystal, or 0.60 eV in all. There O has moved furthest, by 0.12 Å, and to within 0.1 Å the space group is P-1. It changes the moments of atoms over 5.0 Å away by up to 0.4 μB, so the supercell has left the crystal's magnetic state. In a supercell of 114 atoms that repeats every 11.3 Å, the calculation gave 6.19 eV for the vacancy on O3, against O₂ molecules. The vacancy is set against the supercell relaxed without it, which lies 0.60 eV under the undistorted crystal. The cell's net moment changed by 2.00 μB. A lone vacancy's energy in this crystal may be very different, so nothing here counts as a value. A learned potential (PET-OMat) finds the crystal itself ready to distort, as DFT does, so DFT started from the undistorted crystal. Other minima weren't looked for, and one may be lower.", "The remaining notes are on the crystal's structure and ground state.", "Where a spin is spread over several atoms, as here, the gap in r²SCAN was typically about half of HSE06's in our tests."]}, "run_times": {"this_property": ["The learned potential PET-OMat, relaxations of a supercell with a vacancy (113 atoms, 6 defect positions): 87 s on 16 vCPUs (Intel Xeon).", "r²SCAN relaxation in a fixed cell, 2 runs (113 atoms, 8 k-points, spin-polarised): 8 s (6 steps) and 9 s (10 steps) on one H100 GPU.", "r²SCAN relaxation in a fixed cell, 6 runs (8 k-points, spin-polarised): from 3.2 min (114 atoms, 8 steps) to 12 min (113 atoms, 29 steps) on 16 vCPUs (AMD EPYC), summing to 42 min.", "r²SCAN single point, 3 runs: from 62 s (38 atoms, 108 k-points, spin-polarised) to 6.5 min (113 atoms, 36 k-points, spin-polarised) on 16 vCPUs, summing to 11 min.", "r²SCAN single point (38 atoms, 24 k-points, spin-polarised): 56 s on 4 vCPUs (Intel Xeon 6975P-C).", "r²SCAN single point, 2 runs (113 atoms, 36 k-points, spin-polarised): 15 to 16 s each on one H100 GPU.", "Together these used 15 vCPU-hours and 48 s of an H100.", "Its runs, timed or not, include those on the perfect crystal, but not any shared ones behind its element's energy."]}}